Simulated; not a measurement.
{"formula": "CeCdAsN", "space_group": "P4/nmm", "property": "effective masses", "method": {"name": "r²SCAN without spin–orbit coupling or phonons, as the bare bands' conductivity masses, averaged over each edge's carriers at 300 K", "program": "The DFT code and BoltzTraP2 26.3.1"}, "notes": ["A carrier's mass is the harmonic mean over directions.", "The distance to the next band is the least at one k-point, among the states within 0.1 eV of the edge.", "Spin–orbit coupling splits a degenerate valence top, and can make the holes' density-of-states mass lighter.", "Coordinates of k are in the reciprocal axes of the conventional cell."], "caution": "Some of these results are doubtful; see the notes after them.", "structure": {"origin_choice": 2, "cell": {"a": 4.122, "c": 9.219}, "sites": [["Ce", "2c", 0.25, 0.25, 0.3853], ["Cd", "2a", 0.75, 0.25, 0], ["As", "2c", 0.25, 0.25, 0.8017], ["N", "2b", 0.75, 0.25, 0.5]], "relaxed_in": "r²SCAN", "starting_structure": "a calculated one, made by putting other elements into a structure from the Materials Project or the Crystallography Open Database and relaxing it with the learned potential PET-OMat"}, "values": {"electron_mass_mₑ": 6.1, "electron_masses_by_direction_mₑ": {"in the ab plane": 7.4, "along c": 4.5}, "electron_density_of_states_mass_mₑ": 14, "effective_density_of_conduction_states_at_300_K_per_cm3": 1.3e+21, "conduction_bottom_at": "near k = (0.44, 0, 0.5)", "distance_to_the_next_conduction_band_eV": 0.0, "hole_mass_mₑ": 0.4, "hole_masses_by_direction_mₑ": {"in the ab plane": 0.33, "along c": 0.67}, "hole_density_of_states_mass_mₑ": 0.91, "effective_density_of_valence_states_at_300_K_per_cm3": 2.2e+19, "valence_top_at": "Γ", "distance_to_the_next_valence_band_eV": 0.0}, "ground_state": {"method": "r²SCAN", "program": "dft", "energy_above_hull_meV_per_atom": 0, "magnetic_order": "none"}, "notes_on_the_results": {"notes": ["Two bands meet at the valence top, to within 5 meV.", "The gap of these bands, 0.30 eV, is well under HSE06's with spin–orbit coupling, 0.64, so their edges may be other states than the real ones, or have other shapes.", "The conduction band may be cerium's 4f, which r²SCAN misplaces.", "The remaining notes are on the crystal's structure and ground state.", "In r²SCAN, a gap as narrow as this crystal's is often half the real one, or less."], "on_the_method": {"known_error": "We have no test on bands as narrow as its electrons', whose masses depend strongly on the functional, and whose real carriers often hop as small polarons."}}, "run_times": {"this_property": ["r²SCAN single point with band energies, 2 runs (8 atoms, 144 k-points): 8 s (bands at 1 k-point) and 10 s (bands at 42 k-points) on 4 vCPUs (AMD EPYC).", "r²SCAN single point with band energies, 5 runs (8 atoms, 144 k-points): from 7 s (bands at 211 k-points) to 13 s (bands at 320 k-points) on 16 vCPUs (AMD EPYC), summing to 49 s.", "BoltzTraP2, band interpolation and Boltzmann transport (8 atoms, 14 bands, 692 irreducible k-points): 27 s on 4 vCPUs (AMD EPYC).", "Together these used 16 vCPU-minutes."]}}